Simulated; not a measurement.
{"formula": "Al2O3", "crystal": "Al2O3", "space_group": "R-3c", "property": "how much a point defect lowers the lattice thermal conductivity", "of": {"defect": "F on O's site", "site": "18e (0.3063, 0, 0.25)", "charge": 1, "unpaired_electrons": 0, "guest's_distance_from_that_site_in_r²SCAN_Å": 0.12, "masses_amu": {"F": 19.0, "O": 16.0}, "1e20_per_cm3_as_percent_of_the_atoms": 0.085}, "series": ["Defects on O's site in Al2O3, at a charge of +1, as scatterers of heat", "F on O's site in Al2O3, at each charge, as a scatterer of heat", "F on O's site in different crystals, at a charge of +1, as a scatterer of heat"], "method": {"programs": "VASP 6.6.1 for the forces, phono3py 4.13 for three-phonon scattering and the Boltzmann equation, FourPhonon 1.3 for four-phonon scattering, and our own scripts for the sum over the three lowest branches, isotope scattering (by Tamura's formula), relaxations, force constants and T-matrix", "steps": ["The defect's spin and starting structure were taken from a separate search of ours in VASP, among several structures. By that search's energies in r²SCAN, set against HSE06's band edges, this is its stable charge for Fermi levels from 0 to 7.67 eV above the valence-band top, in a gap of 8.11 eV.", "It was relaxed in r²SCAN in supercells of 80 and 160 sites, and from r²SCAN's structure in HSE06 and in PBEsol in 80, each at that method's own lattice constants, in a uniform background charge. Its distances and stretching constants are given for the large supercell in r²SCAN, and for the small one in the other two.", "In each of those, force constants were calculated for the guest and its first neighbours, and for any far-moved or spin-bearing atoms and their neighbours, by moves of ±0.02 Å, with symmetry used for equivalent atoms. In r²SCAN's small supercell that was done for the nearest 17 atoms, out to about the second neighbours, and every method takes the outer ones' part from there. HSE06 and PBEsol take the change from the small supercell to the large one from r²SCAN. Further out, to about 8 Å, the change in the force constants comes from the defect's strain and the pure crystal's third-order constants.", "Each phonon's rate of scattering is the T-matrix's, which holds to all orders for one defect in an endless crystal (after Mingo and others, 2010). It's averaged over the defect's orientations, multiplied by the concentration, and added to the phonon's other rates. A rate that is given for a frequency is a weighted mean over the phonons within about 12% of it, each scaled to it as the fourth power (or within about 20% and as the square, for the pure crystal's). So near a sharp resonance it can be far from the rate at that very frequency. Mass and bonds interfere, so their separate parts don't add up to the whole. A resonance here is a frequency at which one scattering channel's phase shift rises through an odd multiple of π/2, where that channel scatters as strongly as it can. It may be sharp or very broad, and is counted only if the shift goes on by at least 0.1π before it falls back. The shifts are found with the crystal's spectrum smoothed over about 0.2% of its highest frequency, so a resonance that needs a sharper feature of that spectrum, such as a flat band's edge, isn't counted. In 200 tests on coarser grids of frequencies and wavevectors, 96% gave the same result within 3%. In the others the lowest resonance moved by up to 60%, or was found on only one grid.", "The pure crystal was relaxed in each method, at 0 K and with no thermal expansion. HSE06's was relaxed in r²SCAN with the hybrid's change in the forces and stress added, as found in a supercell of 80 atoms.", "Its harmonic force constants come from moving each atom by ±0.02 Å, in r²SCAN in a supercell of 160 atoms. HSE06's and PBEsol's are those, plus the method's own difference from r²SCAN in 80 atoms. Each supercell has one k-point, away from Γ, and a cutoff of 420 eV. The dipoles' long-range part has VASP's Born charges in PBEsol, and the electronic permittivity in r²SCAN from our DFT code. It's multiplied by 1.01 in HSE06 and 0.92 in PBEsol, as fitted to their distant force constants.", "Its third- and fourth-order constants were fitted to the forces in small, randomly shaken supercells, in r²SCAN and in PBEsol. HSE06 has no fit of its own. It takes r²SCAN's, with the third order multiplied by 0.99, the ratio of the two methods' cubic forces in one shaken supercell.", "The conductivity is the lattice's alone, with three-phonon, four-phonon and natural isotope scattering, and is a mean over directions unless one is named. Relaxation times were summed over a mesh of 2,535 wavevectors, except in the three lowest branches, which our own script summed over 6,000 distinct ones that crowd towards Γ. There the three- and four-phonon rates are interpolated, with the three-phonon ones near Γ calculated on meshes two and four times as fine. For longer waves than were calculated, both are taken to fall as the square of the frequency. What the full solution of the Boltzmann equation adds to the relaxation times' result was taken from a mesh of 441 wavevectors, and the tunnelling between branches was added."], "known_error": "This method missed our pass mark against measurements at 300 K. For 11 impurities that give few free carriers, r²SCAN's added thermal resistivity is typically off by a factor of 1.6, either way, where the mark was 1.5. The worst three are off by 2.5 to 3, and the conductivity itself typically by 22%. Of 21 pairs of their samples that differ clearly, 15 are in the right order. A twelfth impurity gave no result. No oxide is in that check. It's much worse for dopants that give free carriers. For five in Si, 3C-SiC and GaN, the measured added resistivity is typically four times r²SCAN's, and can be far more, probably because the carriers' own scattering is left out. So these values aren't those of a crystal with that many free carriers. The change in the force constants is cut off beyond the nearest atoms, in every method alike. Against r²SCAN's own forces for a frozen sound wave, on ten dopants, that put the bonds' part of the scattering off by about 10% in the middle of the acoustic band, and by a typical factor of 1.5 (2.7 at worst) at the lowest frequencies tested, either way. Against published calculations of 12 defects, r²SCAN's added resistivity is within 40% for nine. For three shallow dopants it's about two to four times smaller than theirs, which we haven't explained."}, "results": {"r²SCAN": {"mean_conductivity_at_300_K_without_free_carriers_W_per_m_K": {"pure": 38.8, "1e17 per cm³": 38.8, "1e18 per cm³": 38.8, "1e19 per cm³": 38.5, "1e20 per cm³": 36.2, "1e21 per cm³": 26.6}, "defects_per_cm3_that_lower_it_by": {"a tenth": 1.6e+20, "half": "over 1e21"}, "with_1e20_defects_per_cm3": {"fall_at_300_K_percent": 6.7, "added_thermal_resistivity_at_300_K_m_K_per_kW": 1.8, "conductivity_at_300_K_with_part_of_the_scattering_W_per_m_K": {"the change of mass alone": 38.8, "the change of the bonds alone": 36.4}, "other_conductivities_W_per_m_K": {"across c, at 300 K": {"pure": 38.9, "with_defects": 36.3}, "along c, at 300 K": {"pure": 38.7, "with_defects": 36.2}, "at 200 K": {"pure": 76.0, "with_defects": 67.8}, "at 400 K": {"pure": 26.5, "with_defects": 25.3}, "at 600 K": {"pure": 16.7, "with_defects": 16.3}, "with boundaries that limit free paths to 20 nm, at 300 K": {"pure": 13.3, "with_defects": 12.4}, "with boundaries that limit free paths to 100 nm, at 300 K": {"pure": 22.5, "with_defects": 20.7}, "with boundaries that limit free paths to 1000 nm, at 300 K": {"pure": 32.2, "with_defects": 29.7}}, "below_which_half_of_the_heat_is_carried_by_relaxation_times_at_300_K": {"frequency_THz": {"pure": 5.1}, "free_path_nm": {"pure": 53}}, "mean_scattering_rates_of_phonons_at_300_K_per_ns": {"2 THz": {"by_the_defects": 0.15, "by_their_mass_alone": 0.00085, "by_their_bonds_alone": 0.15, "in_the_pure_crystal": 33}, "3 THz": {"by_the_defects": 0.82, "by_their_mass_alone": 0.0043, "by_their_bonds_alone": 0.81, "in_the_pure_crystal": 75}, "4 THz": {"by_the_defects": 2.9, "by_their_mass_alone": 0.014, "by_their_bonds_alone": 2.8, "in_the_pure_crystal": 130}, "6 THz": {"by_the_defects": 21, "by_their_mass_alone": 0.08, "by_their_bonds_alone": 19, "in_the_pure_crystal": 260}, "8 THz": {"by_the_defects": 48, "by_their_mass_alone": 0.22, "by_their_bonds_alone": 41, "in_the_pure_crystal": 360}, "12 THz": {"by_the_defects": 78, "by_their_mass_alone": 5.8, "by_their_bonds_alone": 78, "in_the_pure_crystal": 350}}}, "lowest_resonance": {"frequency_THz": 8.2}, "the_guest's_neighbours": [{"to": "2 Al", "distance_Å": 1.93, "stretching_constant_eV_per_Å2": 1.5}, {"to": "2 Al", "distance_Å": 2.18, "stretching_constant_eV_per_Å2": -1.7}], "O's_neighbours_in_the_pure_crystal": [{"to": "2 Al", "distance_Å": 1.85, "stretching_constant_eV_per_Å2": 6.7}, {"to": "2 Al", "distance_Å": 1.97, "stretching_constant_eV_per_Å2": 1.5}], "principal_stiffnesses_against_moving_that_atom_alone_eV_per_Å2": {"F": [6.8, 9.3, 12.3], "O in the pure crystal": [12.8, 19.9, 25.5]}}, "HSE06": {"mean_conductivity_at_300_K_without_free_carriers_W_per_m_K": {"pure": 36.7, "1e17 per cm³": 36.7, "1e18 per cm³": 36.6, "1e19 per cm³": 36.4, "1e20 per cm³": 34.4, "1e21 per cm³": 25.5}, "defects_per_cm3_that_lower_it_by": {"a tenth": 1.8e+20, "half": "over 1e21"}, "with_1e20_defects_per_cm3": {"fall_at_300_K_percent": 6.3, "added_thermal_resistivity_at_300_K_m_K_per_kW": 1.8, "conductivity_at_300_K_with_part_of_the_scattering_W_per_m_K": {"the change of mass alone": 36.6, "the change of the bonds alone": 34.5}, "other_conductivities_W_per_m_K": {"across c, at 300 K": {"pure": 36.7, "with_defects": 34.4}, "along c, at 300 K": {"pure": 36.6, "with_defects": 34.4}, "at 200 K": {"pure": 71.3, "with_defects": 64.0}, "at 400 K": {"pure": 25.2, "with_defects": 24.1}, "at 600 K": {"pure": 15.9, "with_defects": 15.5}, "with boundaries that limit free paths to 20 nm, at 300 K": {"pure": 12.9, "with_defects": 12.0}, "with boundaries that limit free paths to 100 nm, at 300 K": {"pure": 21.5, "with_defects": 19.8}, "with boundaries that limit free paths to 1000 nm, at 300 K": {"pure": 30.5, "with_defects": 28.3}}, "below_which_half_of_the_heat_is_carried_by_relaxation_times_at_300_K": {"frequency_THz": {"pure": 5.1}, "free_path_nm": {"pure": 51}}, "mean_scattering_rates_of_phonons_at_300_K_per_ns": {"2 THz": {"by_the_defects": 0.16, "by_their_mass_alone": 0.00087, "by_their_bonds_alone": 0.16, "in_the_pure_crystal": 35}, "3 THz": {"by_the_defects": 0.86, "by_their_mass_alone": 0.0045, "by_their_bonds_alone": 0.85, "in_the_pure_crystal": 80}, "4 THz": {"by_the_defects": 3.0, "by_their_mass_alone": 0.014, "by_their_bonds_alone": 2.9, "in_the_pure_crystal": 140}, "6 THz": {"by_the_defects": 22, "by_their_mass_alone": 0.082, "by_their_bonds_alone": 19, "in_the_pure_crystal": 280}, "8 THz": {"by_the_defects": 49, "by_their_mass_alone": 0.21, "by_their_bonds_alone": 41, "in_the_pure_crystal": 380}, "12 THz": {"by_the_defects": 79, "by_their_mass_alone": 5.6, "by_their_bonds_alone": 82, "in_the_pure_crystal": 380}}}, "lowest_resonance": {"frequency_THz": 8.3}, "the_guest's_neighbours": [{"to": "2 Al", "distance_Å": 1.94, "stretching_constant_eV_per_Å2": 1.3}, {"to": "2 Al", "distance_Å": 2.18, "stretching_constant_eV_per_Å2": -1.7}], "O's_neighbours_in_the_pure_crystal": [{"to": "2 Al", "distance_Å": 1.85, "stretching_constant_eV_per_Å2": 6.4}, {"to": "2 Al", "distance_Å": 1.97, "stretching_constant_eV_per_Å2": 1.4}], "principal_stiffnesses_against_moving_that_atom_alone_eV_per_Å2": {"F": [6.8, 9.3, 12.0], "O in the pure crystal": [12.7, 19.8, 25.4]}}, "PBEsol": {"mean_conductivity_at_300_K_without_free_carriers_W_per_m_K": {"pure": 35.9, "1e17 per cm³": 35.9, "1e18 per cm³": 35.9, "1e19 per cm³": 35.7, "1e20 per cm³": 33.6, "1e21 per cm³": 24.9}, "defects_per_cm3_that_lower_it_by": {"a tenth": 1.7e+20, "half": "over 1e21"}, "with_1e20_defects_per_cm3": {"fall_at_300_K_percent": 6.3, "added_thermal_resistivity_at_300_K_m_K_per_kW": 1.9, "conductivity_at_300_K_with_part_of_the_scattering_W_per_m_K": {"the change of mass alone": 35.8, "the change of the bonds alone": 33.8}, "other_conductivities_W_per_m_K": {"across c, at 300 K": {"pure": 36.1, "with_defects": 33.8}, "along c, at 300 K": {"pure": 35.5, "with_defects": 33.3}, "at 200 K": {"pure": 69.5, "with_defects": 62.4}, "at 400 K": {"pure": 24.7, "with_defects": 23.6}, "at 600 K": {"pure": 15.6, "with_defects": 15.2}, "with boundaries that limit free paths to 20 nm, at 300 K": {"pure": 12.7, "with_defects": 11.9}, "with boundaries that limit free paths to 100 nm, at 300 K": {"pure": 21.2, "with_defects": 19.5}, "with boundaries that limit free paths to 1000 nm, at 300 K": {"pure": 29.9, "with_defects": 27.8}}, "below_which_half_of_the_heat_is_carried_by_relaxation_times_at_300_K": {"frequency_THz": {"pure": 5.0}, "free_path_nm": {"pure": 49}}, "mean_scattering_rates_of_phonons_at_300_K_per_ns": {"2 THz": {"by_the_defects": 0.17, "by_their_mass_alone": 0.00096, "by_their_bonds_alone": 0.16, "in_the_pure_crystal": 36}, "3 THz": {"by_the_defects": 0.9, "by_their_mass_alone": 0.005, "by_their_bonds_alone": 0.88, "in_the_pure_crystal": 81}, "4 THz": {"by_the_defects": 3.1, "by_their_mass_alone": 0.016, "by_their_bonds_alone": 3.0, "in_the_pure_crystal": 140}, "6 THz": {"by_the_defects": 23, "by_their_mass_alone": 0.099, "by_their_bonds_alone": 21, "in_the_pure_crystal": 280}, "8 THz": {"by_the_defects": 50, "by_their_mass_alone": 0.25, "by_their_bonds_alone": 44, "in_the_pure_crystal": 360}, "12 THz": {"by_the_defects": 80, "by_their_mass_alone": 4.7, "by_their_bonds_alone": 82, "in_the_pure_crystal": 380}}}, "lowest_resonance": {"frequency_THz": 7.9}, "the_guest's_neighbours": [{"to": "2 Al", "distance_Å": 1.94, "stretching_constant_eV_per_Å2": 1.4}, {"to": "2 Al", "distance_Å": 2.18, "stretching_constant_eV_per_Å2": -1.4}], "O's_neighbours_in_the_pure_crystal": [{"to": "2 Al", "distance_Å": 1.86, "stretching_constant_eV_per_Å2": 6.4}, {"to": "2 Al", "distance_Å": 1.97, "stretching_constant_eV_per_Å2": 1.6}], "principal_stiffnesses_against_moving_that_atom_alone_eV_per_Å2": {"F": [6.2, 8.7, 11.5], "O in the pure crystal": [11.6, 18.5, 23.9]}}}, "agreement": "At 300 K, 1e20 of these defects per cm³ lower the mean conductivity by 6.7% in r²SCAN, 6.3% in HSE06 and 6.3% in PBEsol. So the methods agree closely on the added resistivity, whose largest value is 1.03 times the smallest. Beside that of the O that it replaces, the guest's mean stiffness is 51% lower in r²SCAN, 51% lower in HSE06 and 51% lower in PBEsol. In every method the change of the bonds alone scatters more than that of mass. The lowest resonance is at 8.2 THz in r²SCAN, 8.3 THz in HSE06 and 7.9 THz in PBEsol.", "structure": {"host": {"cell_in_Å": {"r²SCAN": {"a": 4.754, "c": 12.98}, "HSE06": {"a": 4.751, "c": 12.973}, "PBEsol": {"a": 4.773, "c": 13.008}}, "sites_in_r²SCAN": [["Al", "12c", 0.0, 0.0, 0.1482], ["O", "18e", 0.3063, 0.0, 0.25]], "starting_structure": "a measured one from the Crystallography Open Database"}, "the_guest's_place_in_r²SCAN_as_fractions_of_the_cell": [0.333, 0.0, 0.25], "nearby_atoms_in_r²SCAN_in_Å_from_the_guest_with_x_along_a_and_y_in_the_plane_of_a_and_b": [["F", 0.0, 0.0, 0.0], ["Al", 0.87, 1.46, -0.92], ["Al", 0.87, -1.46, 0.92], ["Al", -1.67, 0.01, -1.4], ["Al", -1.67, -0.01, 1.4], ["O", -2.26, 1.22, -0.01], ["O", -2.26, -1.22, 0.01], ["O", -0.65, 1.36, -2.14], ["O", -0.65, -1.36, 2.14], ["O", 1.53, 0.12, -2.15], ["O", 1.53, -0.12, 2.15], ["O", -0.84, -1.45, -2.13], ["O", -0.84, 1.45, 2.13], ["O", 2.44, -1.26, 0.01], ["O", 2.44, 1.26, -0.01], ["O", 0.08, 2.84, -0.01], ["O", 0.08, -2.84, 0.01]]}, "notes": {"on all the methods": ["These values are for this defect alone, spread at random, with no clusters or precipitates. The higher concentrations may be far more than the crystal can dissolve.", "A charged defect comes with free carriers or with other defects that balance its charge, and their own scattering is left out, as is any heat that carriers conduct. For a shallow dopant, the free carriers can scatter more than the dopant does.", "The charge's pull on the ions is included only within the supercell. In 16 tests in r²SCAN, carrying it on to 11 Å by Coulomb's law typically raised the added resistivity by about 10% (from −4 to +21%), so it's probably a little low here, unless other charges screen that pull. The rates at the lowest frequencies typically rose by half, and at most nearly threefold, while some others fell. In 56 more tests it moved the lowest resonance by over 10% in about a tenth, and at most by a factor of two.", "Spin–orbit coupling is left out.", "In r²SCAN, the added resistivity at 1e20 per cm³ changes by 0.28% without the finest mesh of wavevectors, by relaxation times, and by 3.7% if the second neighbours' own force constants come from the strain alone.", "One of the pure crystal's shear moduli can be found from its long waves in two ways, which elasticity requires to agree. As speeds of sound, they differ by 7% in r²SCAN, probably from errors in the supercell's most distant force constants. ", "The pure crystal's own force constants and scattering rates were calculated once beforehand, in 304 core-hours, which the runs below leave out.", "VASP prints its BRMIX warning once in a charged cell's first, rough run, since that starts from neutral atoms' density. That one is harmless."]}, "run_times": ["r²SCAN relaxation in VASP, 2 runs (80 to 160 atoms): 225 to 561 s each on 16 vCPUs (Intel Xeon).", "r²SCAN force constants in VASP, 3 runs (80 to 160 atoms): 1,446 to 2,089 s each on 16 vCPUs (AMD EPYC, Intel Xeon).", "the change in the force constants, and the supercell's stability, 4 runs: 2 to 3 s each on 4 vCPUs (AMD EPYC).", "the T-matrix, and the Boltzmann equation in phono3py, 3 runs: 160 to 223 s each on 16 vCPUs (AMD EPYC, Intel Xeon).", "the scattering's phase shifts, for any resonances, 3 runs: 66 to 73 s each on 16 vCPUs (AMD EPYC).", "HSE06 relaxation in VASP (80 atoms): 459 s on 16 vCPUs (AMD EPYC).", "HSE06 force constants in VASP (80 atoms): 3,456 s on 16 vCPUs (AMD EPYC).", "PBEsol relaxation in VASP (80 atoms): 152 s on 16 vCPUs (AMD EPYC).", "PBEsol force constants in VASP (80 atoms): 405 s on 16 vCPUs (AMD EPYC)."]}